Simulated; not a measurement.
{"formula": "C4H12F2Ga2N2O8P2", "space_group": "P-1", "property": "Seebeck coefficient against doping and temperature", "of": {"carriers": "holes"}, "method": {"name": "Boltzmann equation at a constant relaxation time, on r²SCAN's bands with spin–orbit coupling and without rVV10", "program": "The DFT code and BoltzTraP2 26.3.1", "known_error": "In our only tests with gaps over 1 eV in r²SCAN, on three oxides and TiCoSb, whose gaps reach 2.2 eV, it fell short of all 14 measured coefficients, typically by a third. Our checks add no k-points between the lines that a note describes, so a value can occasionally be off by several times what they show, above all where many bands cross near an edge, as in a supercell."}, "notes": ["Each mass is that of one parabolic band with as many holes and the same conductivity or Seebeck coefficient.", "While one sign of carrier conducts, the coefficient depends on how the relaxation time changes with energy, and not on its length. The second set of values has scattering in proportion to the density of states, which in doped crystals missed measurements by more, nearly always falling short, and sometimes had the wrong sign.", "Doping only moves the Fermi level in the static crystal's bands, which is crude at 10²¹ per cm³. Phonon drag and polarons are left out, and whether the crystal can be so doped or so heated isn't calculated.", "The remaining notes are on the crystal's structure and ground state.", "The gap in r²SCAN+rVV10 is typically 20 to 30% too narrow, by our tests."], "caution": "Some of these results are doubtful; see the notes after them.", "structure": {"cell": {"a": 5.037, "b": 6.295, "c": 8.88, "alpha": 77.1, "beta": 79.74, "gamma": 89.31}, "sites": [["N", "2i", 0.1438, 0.4997, 0.3458], ["H", "2i", -0.0072, 0.4652, 0.2889], ["H", "2i", 0.07, 0.8358, 0.2949], ["H", "2i", 0.1974, 0.1664, 0.438], ["H", "2i", 0.2627, 0.7487, 0.4449], ["H", "2i", 0.3235, 0.5154, 0.2656], ["H", "2i", 0.3396, 0.3477, 0.5295], ["Ga", "2i", 0.3335, 0.8061, 0.8571], ["C", "2i", 0.0897, 0.7087, 0.3972], ["C", "2i", 0.1642, 0.3148, 0.4809], ["P", "2i", 0.2383, 0.2746, 0.9371], ["O", "2i", 0.0712, 0.7531, 0.0378], ["O", "2i", 0.3183, 0.2558, 0.0994], ["O", "2i", 0.3165, 0.5002, 0.8265], ["O", "2i", 0.381, 0.111, 0.8499], ["F", "2i", 0.2653, 0.8763, 0.6593]], "relaxed_in": "r²SCAN+rVV10", "starting_structure": "a measured one from the Crystallography Open Database"}, "values": {"net_doping_per_cm3": [1e+18, 1e+19, 1e+20, 1e+21], "seebeck_coefficient_microvolt_per_K": {"300 K": [762, 564, 365, 165], "600 K": [807, 609, 410, 210], "900 K": [832, 634, 435, 235]}, "seebeck_coefficient_with_scattering_by_density_of_states_microvolt_per_K": {"300 K": [763, 565, 366, 166], "600 K": [805, 606, 408, 207], "900 K": [834, 636, 437, 238]}, "seebeck_coefficient_by_axis_microvolt_per_K": {"best conducting": {"300 K": [760, 562, 363, 160], "600 K": [799, 600, 402, 200], "900 K": [824, 625, 426, 226]}, "second": {"300 K": [784, 586, 389, 213], "600 K": [860, 661, 463, 264], "900 K": [872, 673, 474, 273]}, "third": {"300 K": [755, 557, 360, 180], "600 K": [859, 660, 463, 268], "900 K": [873, 674, 476, 275]}}, "conductivity_over_relaxation_time_1e18_per_ohm_m_s": {"300 K": [0.0033, 0.033, 0.33, 3.1], "600 K": [0.0025, 0.025, 0.25, 2.3], "900 K": [0.002, 0.02, 0.19, 1.8]}, "conductivity_over_relaxation_time_by_axis_1e18_per_ohm_m_s": {"best conducting": {"300 K": [0.009, 0.09, 0.9, 8.3], "600 K": [0.0064, 0.064, 0.63, 5.9], "900 K": [0.0048, 0.048, 0.48, 4.5]}, "second": {"300 K": [0.00092, 0.0092, 0.091, 0.84], "600 K": [0.00098, 0.0098, 0.098, 0.99], "900 K": [0.00096, 0.0096, 0.096, 0.96]}, "third": {"300 K": [9.7e-05, 0.00096, 0.0094, 0.079], "600 K": [9.1e-05, 0.00091, 0.0091, 0.091], "900 K": [9e-05, 0.0009, 0.009, 0.09]}}, "fermi_level_below_the_valence_band_top_eV": {"300 K": [-0.18, -0.12, -0.06, 0.01], "600 K": [-0.4, -0.28, -0.16, -0.04], "900 K": [-0.64, -0.46, -0.28, -0.09]}, "conductivity_mass_in_electron_masses": {"300 K": [8.4, 8.4, 8.5, 9.2], "600 K": [11, 11, 11, 12], "900 K": [14, 14, 14, 15]}, "seebeck_mass_in_electron_masses": {"300 K": [8.0, 8.0, 7.9, 7.0], "600 K": [5.7, 5.7, 5.6, 5.3], "900 K": [4.6, 4.6, 4.6, 4.3]}, "highest_power_factor_over_relaxation_time_1e10_W_per_m_K2_s": {"300 K": 8.5, "600 K": 10, "900 K": 10}, "doping_at_that_power_factor_per_cm3": {"300 K": 8e+20, "600 K": 1e+21, "900 K": 1e+21}, "seebeck_coefficient_at_that_power_factor_microvolt_per_K": {"300 K": 185, "600 K": 210, "900 K": 235}, "gap_of_these_bands_eV": 5.59}, "ground_state": {"method": "r²SCAN+rVV10", "program": "dft", "energy_above_hull_meV_per_atom": 65, "magnetic_order": "none"}, "notes_on_the_results": {"notes": ["The holes are so heavy that they may hop rather than move in bands, which the calculation assumes.", "The bands have a gap of 5.59 eV, against a gap of 5.59 eV without spin–orbit coupling.", "Within 0.3 eV of their top, the valence bands have maxima at the zone-boundary point k = (0, 0, 0.5) (one valley), at the zone-boundary point k = (0.5, 0, 0) (one valley, 0.13 eV lower) and at a point near k = (0, 0.32, 0.15) (2 valleys, 0.14 eV lower). Here k is in the reciprocal axes of the conventional cell. Valleys with a barrier of under 15 meV between them count as one. Where two bands cross, the interpolation can make the crossing look like a valley.", "The sums count the calculated bands' states within 1.2 eV of the band edges, with BoltzTraP2's limit on the Fermi function's argument (fd._FD_XMAX) set to 60. For the second set, our script finds the mean squared velocity at each energy in bins of 0.005 meV, on up to eight randomly shifted k-meshes.", "BoltzTraP2 interpolated the bands from 610 k-points that symmetry leaves distinct, and misses further points near the edges by about 1 meV. The crystal's lattice planes lie up to 8.5 Å apart, so each k-point near a band edge was put on a line of 16 across the zone, at right angles to those planes. As a check, the sums were repeated with lines of half as many, and with a Fourier series that is smoother from one line to the next, each time with other random shifts. That changes the given tables of Seebeck coefficients and conductivities by 2% or less, with a coefficient's size taken as at least 86 μV/K and at most 500.", "The values without an axis are for grains of all orientations side by side. In so low a symmetry the axes are the conductivity's principal ones, which are found anew at each doping and temperature. It can conduct under 5% as well along the third as it does at best, so the coefficient there is of little use.", "The highest power factor is sought among the dopings of 10¹⁷ to 10²¹ per cm³ that give the coefficient the carriers' own sign, and leave the Fermi level within 0.5 eV of the gap. At 600 and 900 K it is still rising at one of those limits."]}, "run_times": {"this_property": ["r²SCAN single point, 2 runs (32 atoms): 8 s (40 k-points) and 14 s (160 k-points) on 16 vCPUs (AMD EPYC).", "r²SCAN single point with band energies, 2 runs (32 atoms, 40 k-points): 9 s (bands at 21 k-points) and 18 s (bands at 100 k-points) on 16 vCPUs (AMD EPYC).", "r²SCAN+SOC single point with band energies, 3 runs (32 atoms, 40 k-points): from 47 s (bands at 20 k-points) to 94 s (bands at 119 k-points) on 16 vCPUs (Intel Xeon), summing to 3.4 min.", "r²SCAN+SOC single point with band energies, 2 runs (32 atoms, 40 k-points): 2.5 min (bands at 213 k-points) and 5.0 min (bands at 214 k-points) on 16 vCPUs (Intel Xeon).", "BoltzTraP2, band interpolation and Boltzmann transport, 3 runs (32 atoms, 7 bands): from 20 s to 20 s (both of those: 610 irreducible k-points) on 4 vCPUs (AMD EPYC), summing to 60 s.", "BoltzTraP2, band interpolation and search for valleys (32 atoms, 7 bands, 189 irreducible k-points): 3 s on 4 vCPUs (Intel Xeon).", "Together these used 3.2 vCPU-hours."]}}